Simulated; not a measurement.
{"formula": "CsLiCN2", "space_group": "P2/c", "property": "point defect", "of": {"defect": "N vacancy"}, "method": {"name": "HSE06 supercell at one k-point, with the atoms held where r²SCAN left them after a search in PBEsol, and corrected for its size", "program": "VASP 6.6.1, with our DFT code for the band gap and the permittivities, and pydefect 0.10.1 for the correction", "known_error": "Seven anion vacancies' levels were 0.5 eV from measured ones on average."}, "notes": ["Charges from +3 to −3 were calculated, in a supercell of 60 atoms whose images lie 10.2 Å apart. There, at one mean-value k-point, away from Γ, VASP relaxed 13 defect structures with PBEsol, and then, with r²SCAN, the best at each charge that the defect held. A relaxation stops, often at its first step in the second functional, once it is predicted to gain under 4 meV more in the first or 8 meV in the second, and that gain is counted. One that runs out of steps may have up to 50 meV left. The size correction (after Kumagai and Oba) uses a static permittivity of 9 to 49 by axis.", "The remaining notes are on the crystal's structure and ground state.", "The gap in r²SCAN is typically 20 to 30% too narrow, by our tests."], "caution": "Some of these results are doubtful; see the notes after them.", "values": {"host_band_gap_eV": 4.01, "stable_charges": [1, 0, -1], "transition_levels": [{"charges": "+1/0", "above_valence_band_eV": 3.27, "below_conduction_band_eV": 0.75}, {"charges": "0/-1", "above_valence_band_eV": 3.76, "below_conduction_band_eV": 0.25}]}, "structure": {"cell": {"a": 6.224, "b": 4.709, "c": 5.969, "beta": 112.86}, "sites": [["Cs", "2e", 0, 0.2414, 0.25], ["Li", "2f", 0.5, 0.9938, 0.25], ["C", "2b", 0.5, 0.5, 0], ["N", "4g", 0.377, 0.2849, 0.9515]], "relaxed_in": "r²SCAN", "starting_structure": "a calculated one from the Alexandria database"}, "ground_state": {"method": "r²SCAN", "program": "our DFT code", "energy_above_hull_meV_per_atom": 51, "magnetic_order": "none"}, "notes_on_the_results": {"notes": ["VASP then ran HSE06 on four of the defect's structures and on the perfect cell, with the atoms held. Those are the states that were stable in r²SCAN or might become so, and the hybrid hasn't tested any other charge. The valence-band top is the perfect cell's highest level, moved by r²SCAN's step from its k-point to the true top, and the gap of 4.0 eV is HSE06's by our DFT code.", "As the Fermi level rises through the gap, the defect's charge goes from +1 to 0, then −1. (+1/0) lies 3.27 eV above the valence-band top and 0.75 eV below the conduction-band bottom. (0/−1) lies 3.76 eV above the valence-band top and 0.25 eV below the conduction-band bottom.", "Counting from the valence-band top, the study from r²SCAN's energies, in the same gap, has (+1/0) at 3.21 eV; (0/−1) at 3.77 eV.", "At a charge of +1, its nearest C (at first 1.23 Å away) moves about 0.2 Å outwards. At a charge of 0, with one unpaired electron and 63% of the atoms' spin on one N, one Li, two Cs and one C, its nearest C (at first 1.23 Å away) moves about 0.4 Å outwards. At a charge of −1, its nearest C (at first 1.23 Å away) moves about 0.5 Å outwards.", "HSE06 often makes so wide a gap too narrow, by a few tenths of an eV or, in the widest, by over 2 eV, so levels may lie further from one edge or both than is given, and one just inside the true gap may be missed."]}, "run_times": {"this_property": ["Our DFT code, r²SCAN single point (10 atoms, 60 k-points): 9 s on 4 vCPUs (Intel Xeon).", "Our DFT code, HSE06 single point with band energies (10 atoms, 36 k-points, bands at 5 k-points): 46 s on 16 vCPUs (Intel Xeon).", "Our DFT code, r²SCAN single point with band energies (10 atoms, 126 k-points, bands at 4 k-points): 10 s on 4 vCPUs (Intel Xeon).", "Our DFT code, r²SCAN DFPT Γ-point phonons, permittivity and Born charges with their ground state (10 atoms, 60 k-points, further k-points of its own for the field's response): 19 s on 16 vCPUs (Intel Xeon).", "pydefect, finite-size charge corrections, 17 runs: 2 to 4 s each on 4 vCPUs, summing to 47 s.", "Its runs, timed or not, include those on the perfect crystal, and the semilocal search for the defect's structures."]}}